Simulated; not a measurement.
{"formula": "La2MgMnO6", "space_group": "R-3", "property": "a calculation that gave no result", "of": {"calculation": "the vibrations' shifts with pressure"}, "method": {"name": "the vibrations' shifts with pressure, for the crystal as relaxed in r²SCAN+U (U = 1.7 eV on Mn)", "program": "dft"}, "notes": ["The remaining notes are on the crystal's structure and ground state.", "In our tests on oxides, the gap in r²SCAN with a U missed measured ones by 0.5 eV on average, and was about as often too wide as too narrow.", "r²SCAN+U can choose the wrong magnetic order, or give one to a crystal that really has none."], "caution": "Some of these results are doubtful; see the notes after them.", "structure": {"cell": {"a": 5.517, "c": 13.282}, "sites": [["La", "6c", 0, 0, 0.2505], ["Mg", "3a", 0, 0, 0], ["Mn", "3b", 0, 0, 0.5], ["O", "18f", 0.0138, 0.4483, 0.2479]], "relaxed_in": "r²SCAN+U (U = 1.7 eV on Mn)", "starting_structure": "a calculated one from the Materials Project"}, "ground_state": {"method": "r²SCAN+U", "program": "dft", "energy_above_hull_meV_per_atom": 0, "magnetic_order": "antiferromagnetic"}, "notes_on_the_results": {"notes": ["No shifts with pressure are given, since the cell's shape doesn't follow smoothly."]}, "run_times": {"this_calculation": ["r²SCAN+U relaxation in a fixed cell, 11 runs (20 atoms, 168 k-points, spin-polarised): from 36 s (5 steps) to 97 s (10 steps) on 16 vCPUs (AMD EPYC), summing to 10 min."]}}